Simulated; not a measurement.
{"formula": "LiBaB3S6", "space_group": "Cc", "property": "orbital make-up of the electronic states", "method": {"name": "r²SCAN, with Löwdin's projections of the states", "program": "our DFT code", "known_error": "In our tests on 61 crystals, our DFT code and VASP agreed within 0.05 eV on a centre and 1 point on a share nine times in ten, but another choice of orbitals often changes a share by 10 to 60% of itself, and typically moves a centre by 0.1 eV, or by 0.3 for an early metal's d and 0.7 for a metal's p."}, "notes": ["Our DFT code projects the states on free atoms' orbitals, made orthogonal by Löwdin's method, and our own script averages over energy, so counts and shares are approximate.", "A shell's centre is the mean energy of the middle 80% of its filled states, over all its element's atoms, and its marks are the means around their 10% and 90% points. Its count includes its share of the bonds, so a formally empty shell has one too.", "Energies are from the valence-band top, and states are counted down to −17 eV. A shell may have gaps between its marks, so its centre is a mean and needn't be a level. Weight in a distant band can pull a mark far out, and the centre too.", "The shares of the highest filled and the lowest empty state are means over any states that are degenerate with them. Those within 0.3 eV can differ, since a flatter band nearby can outweigh that state.", "The rest of the states lies in shells that aren't named, such as most elements' outer s, or in no orbital, as between the atoms. Most metals' empty p shells aren't projected on, so their neighbours' counts and shares take in part of that weight.", "The empty d shell of Ba is projected on for the shares, and not for the counts.", "The d shell of Ba is wide enough to take in part of the neighbours' states, so its weight in the filled states can be too high.", "These states are calculated without spin–orbit coupling, which would split Ba 5p.", "The remaining notes are on the crystal's structure and ground state.", "The gap in r²SCAN is typically 20 to 30% too narrow, by our tests."], "values": {"filled_shells": {"Ba 5p": {"electrons_per_atom": 6.0, "centre_eV": -11.83, "lower_mark_eV": -12.5, "upper_mark_eV": -11.4}, "B 2p": {"electrons_per_atom": 2.3, "centre_eV": null, "lower_mark_eV": null, "upper_mark_eV": -2.0}, "S 3p": {"electrons_per_atom": 4.6, "centre_eV": -2.19, "lower_mark_eV": -5.9, "upper_mark_eV": -0.4}}, "shares_within_0.3_eV_of_the_valence_band_top_percent": {"S 3p": 92, "Ba 5d": 4, "B 2p": 1, "the rest": 3}, "shares_within_0.3_eV_of_the_conduction_band_bottom_percent": {"B 2p": 57, "S 3p": 22, "Ba 5d": 10, "the rest": 10}, "shares_of_the_highest_filled_state_percent": {"S 3p": 92, "Ba 5d": 4, "B 2p": 1, "the rest": 3}, "shares_of_the_lowest_empty_state_percent": {"B 2p": 55, "S 3p": 20, "Ba 5d": 15, "the rest": 10}}, "structure": {"cell": {"a": 15.182, "b": 8.879, "c": 8.284, "beta": 117.45}, "sites": [["Li", "4a", 0, 0.1007, 0], ["Ba", "4a", 0.1577, 0.379, 0.4544], ["B", "4a", 0.1973, 0.042, 0.8814], ["B", "4a", 0.3281, 0.315, 0.9048], ["B", "4a", 0.417, 0.0003, 0.98], ["S", "4a", 0.0209, 0.3819, 0.0247], ["S", "4a", 0.0822, 0.0375, 0.3443], ["S", "4a", 0.2061, 0.2466, 0.8654], ["S", "4a", 0.2982, 0.0888, 0.4245], ["S", "4a", 0.3279, 0.4921, 0.3475], ["S", "4a", 0.4404, 0.202, 0.9879]], "relaxed_in": "r²SCAN", "starting_structure": "a measured one from the Crystallography Open Database"}, "ground_state": {"method": "r²SCAN", "program": "our DFT code", "energy_above_hull_meV_per_atom": 0, "magnetic_order": "none"}, "notes_on_the_results": {"notes": ["Part of B 2p lies far down, among the s bands, which pull its lower mark down to −13.0 eV, and can pull its centre too, which comes out at −5.91 eV, so neither is given as a value.", "The highest energy at which Ba 5p holds most of the states is −11.25 eV, and the next band begins 4.20 eV above that."]}, "run_times": {"this_property": ["Our DFT code, r²SCAN single point with density of states, 2 runs (22 atoms, 4×4×4 k-mesh, 8×8×8 k-mesh for the density of states): 1.9 to 2.0 min each on 16 vCPUs (AMD EPYC).", "Of these, the runs added for the analysis of the shells (methods run: r²SCAN) used 30 vCPU-minutes.", "Of these, the runs added for the analysis of the band edges (methods run: r²SCAN) used 32 vCPU-minutes.", "A calculation may also rest on runs that weren't added for it."]}}